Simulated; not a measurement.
{"formula": "Fe5Co2", "space_group": "C2/m", "property": "magnetic moments under pressure", "method": {"name": "r²SCAN, from cells of slightly less and more volume with the shape and atoms relaxed, at 0 K", "program": "dft", "known_error": "In our tests of r²SCAN on three strongly magnetic metals, the net moment's fall with pressure was within 12% of the measured one in two of them, but three times too small in YFe₂, and in 29 crystals whose d ln m/d ln V was 1 or more, another meta-GGA found no magnetic order in half, and typically differed by a factor of two in the rest."}, "notes": ["The remaining notes are on the crystal's structure and ground state.", "r²SCAN puts the magnetic metals Cr, Fe and Co too low in energy beside many of their compounds, so one that has been made can seem unstable, most of all where that element is among its competing phases.", "r²SCAN can give a metal moments that are too large, or that the real one lacks, and can choose the wrong order."], "structure": {"cell": {"a": 8.995, "b": 2.836, "c": 6.362, "beta": 98.18}, "sites": [["Fe", "2a", 0, 0, 0], ["Fe", "4i", 0.143, 0, 0.4232], ["Fe", "4i", 0.425, 0, 0.2849], ["Co", "4i", 0.2862, 0, 0.8594]], "relaxed_in": "r²SCAN", "starting_structure": "a calculated one from the Alexandria database"}, "values": {"log_moment_slope_with_log_volume": 0.48, "hydrostatic_bulk_modulus_GPa": 190}, "ground_state": {"method": "r²SCAN", "program": "dft", "energy_above_hull_meV_per_atom": 29, "magnetic_order": "ferromagnetic"}, "notes_on_the_results": {"notes": ["With 2% less and more volume (steps of 0.02 in ln V), and the shape and atoms relaxed, in the same magnetic order, the pressure changes by +3.99 and −3.61 GPa, which is a bulk modulus of 190 GPa. Each 1% of volume changes a by 0.37%, b by 0.31% and c by 0.32%, and the angles too.", "The integral of the spin density's size, which is 2.75 μB per atom, changes by −0.96% when squeezed and by +0.97% when stretched, so d ln m/d ln V is 0.48. The net moment changes by −0.126 and +0.128 μB per formula unit.", "The remaining notes are on the crystal's structure and ground state.", "The crystal lies 29 meV per atom above another structure of this formula, one from Alexandria in space group R-3m."]}, "run_times": {"this_property": ["r²SCAN relaxation in a fixed cell, 9 runs (7 atoms, 1,152 k-points, spin-polarised): from 18 s (3 steps) to 43 s (4 steps) on 16 vCPUs (AMD EPYC), summing to 4.3 min."]}}